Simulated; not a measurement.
{"formula": "Cu4O3", "space_group": "I4_1/amd", "property": "vacancy", "of": {"defect": "Cu vacancy", "site": ["Cu", "8d", 0, 0, 0.5], "charge": 0}, "method": {"name": "r²SCAN supercell, relaxed in a fixed cell", "program": "dft", "known_error": "In 25 pure metals the vacancy's energy was 0.3 eV from the measured one on average and up to 1.1 eV off, and five vacancies other than O's in compounds with a gap were 0.2 to 1.1 eV too low; no alloy or metallic compound was checked, and of magnetic compounds only two oxides, whose O vacancies were 0.3 and 0.9 eV too high."}, "notes": ["It is in an antiferromagnetic supercell of 112 atoms that repeats every 11.6 Å.", "Only the neutral defect was calculated, though in a crystal with a gap a charged one may cost less.", "An element's sites are numbered in the order in which the structure lists them.", "The remaining notes are on the crystal's structure and ground state.", "r²SCAN binds monovalent Cu in oxides too weakly against divalent Cu and the metal, by about 0.1 eV for each Cu atom in our test against measurement. So it makes Cu₂O unstable against CuO and Cu, though the real one is stable.", "r²SCAN can choose the wrong magnetic order, or give one to a crystal that really has none."], "caution": "Some of these results are doubtful; see the notes after them.", "structure": {"origin_choice": 2, "cell": {"a": 5.799, "c": 9.846}, "sites": [["Cu", "8c", 0, 0, 0], ["Cu", "8d", 0, 0, 0.5], ["O", "4a", 0, 0.75, 0.125], ["O", "8e", 0, 0.25, 0.1366]], "relaxed_in": "r²SCAN", "starting_structure": "a measured one from the Crystallography Open Database"}, "values": {"formation_energy_with_its_atom_put_in_its_element_eV": 1.07, "the_same_with_no_atom_moved_eV": 1.21, "element_as": "fcc Cu (space group Fm-3m)", "change_of_net_moment_muB": null}, "ground_state": {"method": "r²SCAN", "program": "dft", "energy_above_hull_meV_per_atom": 13, "magnetic_order": "antiferromagnetic"}, "notes_on_the_results": {"notes": ["Of the sites that DFT relaxed, the cheapest is Cu2.", "Relaxing moves the nearest atoms: 2 O by 0.10 Å outwards.", "It has a net moment of 0.20 μB. This cell's electrons don't divide between the spins in whole numbers, as a lone defect's would, so its moment is unsure. The crystal's gap in r²SCAN is 0.60 eV, and the vacancy leaves 1.0 holes in the valence band or near it. Electrons or holes crowd the band of so small a cell, and an estimate of that, 0.03 eV, has been taken off the energy.", "Many real oxides, nitrides and halides trap a hole on one or two anions beside a cation's vacancy, and a functional without exact exchange tends to spread it. So such a vacancy's empty levels may lie much deeper in the gap, and nothing here shows that it is a shallow acceptor.", "A learned potential (PET-OMat) gave DFT its first guesses, and found no other low minimum by pushing the atoms around this vacancy. A further starting structure for DFT, on one of the sites, had a new bond between two of the vacancy's anions. That gave no clearly lower form. Also relaxed: Cu1, 1.08 eV higher (its largest move is O's 0.19 Å).", "The crystal lies above a mixture that has elemental Cu, so Cu's chemical potential in it may be above the element's, which would raise the energy by as much.", "The remaining notes are on the crystal's structure and ground state.", "In its magnetic order, a distortion strains the crystal by up to 0.4% and shifts atoms by up to 0.02 Å, which is averaged out in the structure that is given.", "Without a U, the gap in r²SCAN of a compound with moments on an open d shell can be several times too narrow."]}, "run_times": {"this_property": ["The learned potential PET-OMat, relaxations of a supercell with a vacancy (111 atoms, 2 defect positions): 58 s on 16 vCPUs (AMD EPYC).", "r²SCAN relaxation in a fixed cell, 4 runs (2×2×2 k-mesh, spin-polarised): from 2.7 min (111 atoms, 4 steps) to 7.3 min (111 atoms, 13 steps) on 16 vCPUs (AMD EPYC), summing to 17 min.", "r²SCAN single point, 6 runs (111 atoms, spin-polarised): from 2.0 min (2×2×2 k-mesh) to 7.0 min (32 k-points) on 16 vCPUs (AMD EPYC), summing to 20 min.", "r²SCAN single point (28 atoms, 32 k-points, spin-polarised): 30 s on 4 vCPUs (AMD EPYC).", "Together these used 10 vCPU-hours.", "Its runs, timed or not, include those on the perfect crystal, but not any shared ones behind its element's energy."]}}